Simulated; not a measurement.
{"formula": "Cu2GaAlSe4", "space_group": "I-42m", "property": "infrared spectrum", "method": {"name": "r²SCAN, from the harmonic vibrations at Γ and the Born charges", "program": "dft", "known_error": "In our tests of r²SCAN on 200 measured infrared and Raman lines of 41 crystals, half of the frequencies were within 1.6% and nine in ten within 7%, soft ones worst, but no intensity was compared with a measurement."}, "notes": ["By symmetry, the optical modes are 2A1 + 2B1, seen in Raman spectra alone; 4B2 + 6E, seen in both Raman and infrared spectra; and A2, seen in neither.", "Only a few kinds of bond are examined in naming a mode's motion, so it may also stretch others.", "The lines are at their harmonic, transverse frequencies. Stability away from Γ wasn't calculated. Intensities are areas, averaged over directions and for a mole of the formula as it's written. A relative one has the largest as 100, and is null where symmetry forbids the line. Brackets give the direction of the field that is absorbed. Only the main shares of the kinetic energy are given.", "The remaining notes are on the crystal's structure and ground state.", "r²SCAN puts Cu's and Ag's filled d levels too high, so such a compound's gap is typically 0.6 to 1.1 eV too narrow, and can close."], "values": {"infrared_active_lines": 10, "strongest_line_cm-1": 332, "its_intensity_km_per_mol": 687, "total_intensity_km_per_mol": 1553, "highest_polar_longitudinal_frequency_cm-1": 376, "lines": [{"frequency_cm-1": 70, "symmetry": "E (⊥ c)", "relative_intensity": 0, "raman_active": true, "kinetic_energy": "Se 42%, Cu 34%, Ga 20%"}, {"frequency_cm-1": 72, "symmetry": "B1", "relative_intensity": null, "raman_active": true, "kinetic_energy": "Cu 73%, Se 27%"}, {"frequency_cm-1": 97, "symmetry": "E (⊥ c)", "relative_intensity": 0, "raman_active": true, "kinetic_energy": "Cu 56%, Se 36%"}, {"frequency_cm-1": 106, "symmetry": "B2 (∥ c)", "relative_intensity": 0, "raman_active": true, "kinetic_energy": "Se 50%, Ga 35%"}, {"frequency_cm-1": 156, "symmetry": "B2 (∥ c)", "relative_intensity": 5, "raman_active": true, "kinetic_energy": "Cu 75%, Se 21%", "motion": "stretches Cu–Se"}, {"frequency_cm-1": 173, "symmetry": "E (⊥ c)", "relative_intensity": 7, "raman_active": true, "kinetic_energy": "Cu 44%, Se 40%", "motion": "stretches Cu–Se"}, {"frequency_cm-1": 179, "symmetry": "A2", "relative_intensity": null, "raman_active": false, "kinetic_energy": "Se 100%", "motion": "stretches Cu–Se"}, {"frequency_cm-1": 190, "symmetry": "A1", "relative_intensity": null, "raman_active": true, "kinetic_energy": "Se 100%"}, {"frequency_cm-1": 191, "symmetry": "E (⊥ c)", "relative_intensity": 15, "raman_active": true, "kinetic_energy": "Se 58%, Cu 42%", "motion": "stretches Cu–Se"}, {"frequency_cm-1": 201, "symmetry": "A1", "relative_intensity": null, "raman_active": true, "kinetic_energy": "Se 100%"}, {"frequency_cm-1": 217, "symmetry": "B1", "relative_intensity": null, "raman_active": true, "kinetic_energy": "Se 73%, Cu 27%", "motion": "stretches Cu–Se"}, {"frequency_cm-1": 228, "symmetry": "E (⊥ c)", "relative_intensity": 52, "raman_active": true, "kinetic_energy": "Ga 50%, Se 50%"}, {"frequency_cm-1": 244, "symmetry": "B2 (∥ c)", "relative_intensity": 11, "raman_active": true, "kinetic_energy": "Se 53%, Ga 47%"}, {"frequency_cm-1": 332, "symmetry": "E (⊥ c)", "relative_intensity": 100, "raman_active": true, "kinetic_energy": "Al 82%, Se 17%", "motion": "stretches Al–Se"}, {"frequency_cm-1": 365, "symmetry": "B2 (∥ c)", "relative_intensity": 35, "raman_active": true, "kinetic_energy": "Al 79%, Se 17%", "motion": "stretches Al–Se"}]}, "structure": {"cell": {"a": 5.542, "c": 11.294}, "sites": [["Cu", "4d", 0, 0.5, 0.25], ["Ga", "2a", 0, 0, 0], ["Al", "2b", 0, 0, 0.5], ["Se", "8i", 0.2481, 0.2481, 0.3728]], "relaxed_in": "r²SCAN", "starting_structure": "a calculated one from the Alexandria database"}, "ground_state": {"method": "r²SCAN", "program": "dft", "energy_above_hull_meV_per_atom": 13, "magnetic_order": "none"}, "notes_on_the_results": {"notes": ["The Born charges, as means over directions and each element's atoms, are 0.84 for Cu, 2.66 for Ga, 2.51 for Al and −1.71 for Se. A line's dipole needn't follow from the mean Born charges, since their principal values run from −2.53 to −1.12 for Se.", "The remaining notes are on the crystal's structure and ground state.", "Another structure of this formula, one from the Materials Project in space group I-4, lies 12 meV per atom below the crystal."]}, "run_times": {"this_property": ["r²SCAN DFPT Γ-point phonons, permittivity and Born charges with their ground state (8 atoms, 245 k-points, further k-points of its own for the field's response): 2.5 min on 16 vCPUs (Intel Xeon)."]}}